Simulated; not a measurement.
{"formula": "MoSeS", "space_group": "P6_3mc", "property": "point defect", "of": {"defect": "Ho on Mo's site"}, "method": {"name": "HSE06 supercell at one k-point, with the atoms held where r²SCAN+rVV10 left them after a search in PBEsol, and corrected for its size, with the 4f electrons of Ho held in the core, as many as Ho³⁺ has", "program": "VASP 6.6.1, with our DFT code for the band gap and the permittivities, and pydefect 0.10.1 for the correction", "known_error": "This sort of defect wasn't checked systematically, but donors' levels deeper than 0.1 eV were 0.3 eV from measured ones on average, and anion vacancies' 0.5 eV; any level at which the 4f shell of Ho gains or loses an electron is missing, and so is any charge that needs one."}, "notes": ["Charges from +1 to −1 were calculated, in a supercell of 54 atoms whose images lie 9.7 Å apart. There, at one mean-value k-point, away from Γ, VASP relaxed nine defect structures with PBEsol, and then, with r²SCAN+rVV10, the best at each charge that the defect held. A relaxation stops, often at its first step in the second functional, once it is predicted to gain under 4 meV more in the first or 8 meV in the second, and that gain is counted. One that runs out of steps may have up to 50 meV left. The size correction (after Kumagai and Oba) uses a static permittivity of 6.4 to 15.8 by axis.", "No charge more negative than −1 was calculated, though it may reach one, so a level may be missing. This Ho has three valence electrons fewer than the Mo that it replaces, so the defect could take electrons as far as a charge of −3, and may well have further acceptor levels. Only the nearest neighbours are listed, so longer bonds may be left out."], "caution": "Some of these results are doubtful; see the notes after them.", "structure": {"cell": {"a": 3.238, "c": 12.733}, "sites": [["Mo", "2b", "1/3", "2/3", 0], ["Se", "2b", "1/3", "2/3", 0.367], ["S", "2b", "1/3", "2/3", 0.6195]], "relaxed_in": "r²SCAN+rVV10", "starting_structure": "a calculated one from the Open Quantum Materials Database"}, "values": {"host_band_gap_eV": 1.36, "stable_charges": [0, -1], "further_charges_may_be_stable": true, "transition_levels": [{"charges": "0/-1", "above_valence_band_eV": 0.31, "below_conduction_band_eV": 1.05}]}, "ground_state": {"method": "r²SCAN+rVV10", "program": "our DFT code", "energy_above_hull_meV_per_atom": 6, "magnetic_order": "none"}, "notes_on_the_results": {"notes": ["VASP then ran HSE06 on two of the defect's structures and on the perfect cell, with the atoms held. Those are the states that were stable in r²SCAN or might become so, and the hybrid hasn't tested any other charge. The valence-band top is the perfect cell's highest level, moved by r²SCAN's step from its k-point to the true top, and the gap of 1.4 eV is HSE06's by our DFT code.", "As the Fermi level rises through the gap, the defect's charge goes from 0 to −1. (0/−1) lies 0.31 eV above the valence-band top and 1.05 eV below the conduction-band bottom. No positive state was found to be stable in the gap.", "Counting from the valence-band top, the study from r²SCAN+rVV10's energies, in the same gap, has (0/−1) at 0.28 eV.", "At a charge of −1, it has 3 S at 2.56 Å and 3 Se at 2.71 Å, where Mo had 3 S at 2.41 Å and 3 Se at 2.52 Å. At a charge of 0, with one unpaired electron and 87% of the atoms' spin on six Mo, it has 3 S at 2.55 Å and 3 Se at 2.71 to 2.74 Å, where Mo had 3 S at 2.41 Å and 3 Se at 2.52 Å.", "The 4f electrons of Ho are held in the core, so any band edge, level or trapping that they would bring is left out. Not every starting structure settled in the search for a distortion that traps a hole at a charge of −1, so a lower state at a charge of 0 may have been missed.", "The remaining notes are on the crystal's structure and ground state.", "At its size, the gap in r²SCAN+rVV10 is typically 20 to 40% too narrow, by our tests, and can be under half the real one."]}, "run_times": {"this_property": ["Our DFT code, r²SCAN single point, 2 runs (6 atoms): 5 s (98 k-points) and 7 s (432 k-points) on 4 vCPUs (AMD EPYC).", "Our DFT code, r²SCAN single point with band energies, 4 runs (6 atoms): from 6 s (243 k-points, bands at 4 k-points) to 13 s (300 k-points, bands at 124 k-points) on 4 vCPUs (AMD EPYC), summing to 35 s.", "Our DFT code, HSE06 single point with band energies (6 atoms, 243 k-points, bands at 1 k-point): 30 s on 16 vCPUs (AMD EPYC).", "Our DFT code, HSE06 single point (6 atoms, 243 k-points): 23 s on 16 vCPUs (AMD EPYC).", "Our DFT code, r²SCAN DFPT Γ-point phonons, permittivity and Born charges with their ground state (6 atoms, 243 k-points, further k-points of its own for the field's response): 23 s on 16 vCPUs (AMD EPYC).", "pydefect, finite-size charge corrections, 12 runs: 2 to 4 s each on 4 vCPUs, summing to 32 s.", "Its runs, timed or not, include those on the perfect crystal, and the semilocal search for the defect's structures."]}}